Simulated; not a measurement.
{"formula": "Ba3V2O8", "space_group": "R-3m", "property": "core-level binding energy in X-ray photoemission", "of": {"line": "O 1s"}, "method": {"name": "HSE06 without the valence electrons' spin–orbit coupling, with a core electron taken out of one atom in a supercell of 52 atoms, and the valence electrons relaxed (ΔSCF)", "program": "dft", "known_error": "In our tests without moments, this calculation in HSE06 missed 25 measured lines of B to Ti by 0.45 eV on average, mostly on the low side."}, "notes": ["The hole leaves the supercell charged. The DFT code adds 0.60 eV for its periodic images, with the electrons' permittivity of 3.7 that it gives in r²SCAN.", "Counted from the valence band's top, an energy tells as much of that top as of the atom's charge, and a spectrum that is counted from the Fermi level would lie higher.", "The sites of O are numbered as the structure lists them, and a value without a site is the mean over its atoms.", "The energies are the calculation's own, with no measured line to set their scale. In the supercell, the DFT code's search for a lower state of the electrons was off. Satellites, vibrations and surfaces are left out.", "The remaining notes are on the crystal's structure and ground state.", "In our tests on thirteen oxides of pentavalent V, the gap in r²SCAN was from 13% narrower than the measured one to 30% wider, and more often wider."], "values": {"binding_energy_from_the_valence_band_top_eV": 526.18, "binding_energy_from_the_valence_band_top_by_site_eV": {"O1": 526.07, "O2": 526.21}, "counted_from": "the valence band's top"}, "structure": {"cell": {"a": 5.79, "c": 21.344}, "sites": [["Ba", "3a", 0, 0, 0], ["Ba", "6c", 0, 0, 0.2051], ["V", "6c", 0, 0, 0.4072], ["O", "6c", 0, 0, 0.3276], ["O", "18h", 0.161, 0.839, 0.5657]], "relaxed_in": "r²SCAN", "starting_structure": "a measured one from the Crystallography Open Database"}, "ground_state": {"method": "r²SCAN", "program": "dft", "energy_above_hull_meV_per_atom": 0, "magnetic_order": "none"}, "notes_on_the_results": {"notes": ["The same calculation in plain r²SCAN gives a mean of 527.59 eV. Part of that difference is the core's own, and alike in all of the element's crystals."]}, "run_times": {"this_property": ["HSE06 single point (13 atoms, 36 k-points): 12 s on 16 vCPUs (Intel Xeon).", "r²SCAN DFPT permittivity and Born charges with their ground state (13 atoms, 4×4×4 k-mesh, 4×4×4 k-mesh for the density and further k-points of its own for the field's response): 6 s on 16 vCPUs (AMD EPYC).", "pydefect, image-charge correction: 2 s on 4 vCPUs (Intel Xeon).", "HSE06 ΔSCF core-level binding energy from a ground state and a spin-polarised core-hole run, 2 runs (52 atoms, 9 k-points): 12 to 43 min each on 16 vCPUs.", "r²SCAN single point (13 atoms, 36 k-points): 5 s on 4 vCPUs (AMD EPYC).", "r²SCAN ΔSCF core-level binding energy from a ground state and a spin-polarised core-hole run, 2 runs (52 atoms, 9 k-points): 40 to 59 s each on 16 vCPUs (AMD EPYC).", "Together these used 15 vCPU-hours."]}}